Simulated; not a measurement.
{"material": "P6₃/mmc Os(0001) on Pbcn W₂C(010)", "family": "joints between two conductors", "design": {"substrate": "W2C", "film": "Os", "fit": 1}, "method": "One abrupt interface between two stoichiometric slabs in vacuum, at 0 K, with the film strained to the substrate. Indices are on the axes of each space group's standard setting. Each crystal was relaxed beforehand in r²SCAN+rVV10 in VASP. The learned potential PET-MAD ranked its faces and endings, and with D3 chose the arrangement, and but for magnetic metals and some other magnets set the film's thinning and inner displacements and each slab's far face, which DFT holds as they are. r²SCAN+rVV10 in our DFT code (PAW, 480 eV, dipole correction) relaxed up to 6 Å on each side of the interface, and the same atoms of each slab alone, for up to three pairs of endings. The values are those of the pair with the highest work of separation less the cost of its two cuts, which is the potential's less what the bare slabs gain in DFT.", "check_against_measurements": {"summary": "The works were compared with published values for 30 pairs. The 6 pairs of solid elements, whose values rest on estimated surface energies, were 0.27 J/m² off (root mean square), but the 24 of a metal on a carbide, nitride or boride, mostly measured as liquid drops and then raised by 28% (the median by which the solid metals' calculated surface energies exceed their liquids' measured surface tensions), were 1.3 J/m² too high on average, and their differences hardly beat predicting none (1.15 against 1.26 J/m²). The work functions of 41 faces, nearly all of elements, were 0.31 eV off, and 0.11 eV too low on average. Works between other compounds, and the distance, are unchecked. About a fifth of the library was added after this comparison: most of its magnets, ordered alloys and semimetals, every crystal of over 24 atoms, and those with Pr, Nd or a noble gas.", "properties": {"work of separation": {"bar": "missed, with an error in a change of 1.18 J/m², against a bar of 0.45 and 1.44 for predicting no change", "least_change_taken_as_resolved": "1.45 J/m²"}, "contact potential": {"bar": "missed, with an error in a change of 0.41 eV, against a bar of 0.30 and 0.82 for predicting no change", "least_change_taken_as_resolved": "0.45 eV"}}}, "warnings": ["Nothing tests how far the two crystals would react in time, or whether this interface could be grown. Other faces, endings or oxygen contents can give very different values."], "substrate": {"formula": "W2C", "space_group": "Pbcn", "lattice_lengths_A": [4.705, 6.063, 5.194], "face": "(010)", "cells_in_the_ending": 1, "outer_planes_before_relaxing": "W₂C, W₂C at 1.6 Å", "on_the_relaxed_bare_face": "each element's outermost atom lies at a depth of 0.0 Å for C and 0.3 Å for W", "bare_work_function_eV": 4.73}, "film": {"formula": "Os", "space_group": "P6_3/mmc", "lattice_lengths_A": [2.728, 2.728, 4.315], "face": "(0001)", "cells_in_the_ending": 1, "outer_planes_before_relaxing": "Os, Os at 2.2 Å", "note": "The lattice lengths are the unstrained crystal's, and the bare levels the strained film's.", "bare_work_function_eV": 5.53}, "fit": "4 cells of Os(0001) on 1 of W₂C(010), with [1-100] along [100], in 24.4 Å² and 48 atoms; the film is strained by −0.4% and −4.8% in the plane and +1.3% along its normal", "values": {"work_of_separation_J_per_m2": 5.72, "shortest_distance_across_A": 2.11, "contact_potential_eV": 0.8}, "standard_errors": {"work_of_separation_J_per_m2": 0.19, "contact_potential_eV": 0.15, "shortest_distance_across_A": 0.01}, "definitions": {"work_of_separation_J_per_m2": "The energy to part the interface into two relaxed slabs, with the film still strained.", "shortest_distance_across_A": "The shortest distance between an atom of the substrate and one of the film.", "contact_potential_eV": "The film's work function less the substrate's, on the bare faces that join.", "standard_errors": "Rough allowances for tied endings, a field in a slab, charge in r²SCAN's bands or a semimetal's gap on the k-mesh. They aren't statistical, and leave out the method's own error."}, "search": ["the learned potential PET-MAD, with D3's dispersion, relaxed 32 placings of 2 pairs of endings, and has a work of separation of 5.57 J/m² for this one", "W₂C ends, before relaxing and in one cell of its face, in W₂C, W₂C at 1.6 Å", "Os ends, before relaxing and in one cell of its face, in Os, Os at 2.2 Å"], "other_endings": ["in the same DFT with W₂C ending in W₂C, W₂C at 1.5 Å, which ranks 0.39 J/m² behind: contact potential +1.10 eV and work of separation 5.34 J/m², with a bare work function of 4.43 eV for W₂C and Os–C nearest across (its joined cell's furthest atom, of W, moved 0.10 Å)", "another pair of endings ties with the first, in this ranking or in the potential's alone, so its values could have come first"], "bonding": "shortest distance across 2.11 Å (Os–C, the film's atom first); contacts within 1.17 times their covalent radii and 0.7 Å of both atoms' shortest: Os–C 4.1 per nm² at 2.11 Å, Os–W 16.4 per nm² at 2.62–2.69 Å", "structure": {"cell_A": [[4.705, 0.0, 0.0], [0.0, 5.194, 0.0], [0.0, 0.0, 38.4]], "symbols": "C W W W W C C W W W W C C W W W W C C W W W W C Os Os Os Os Os Os Os Os Os Os Os Os Os Os Os Os Os Os Os Os Os Os Os Os", "substrate_atoms": 24, "positions_from_the_learned_potential_A": [[2.35, 3.9, 7.32], [1.37, 2.19, 7.61], [3.34, 0.4, 7.61], [1.19, 4.77, 8.95], [3.51, 3.01, 8.95], [4.7, 1.29, 8.95], [4.7, 3.89, 10.46], [3.5, 0.43, 10.47], [1.2, 2.17, 10.47], [3.57, 3.02, 11.99], [1.14, 4.77, 11.99], [2.35, 1.3, 12.01], [2.35, 3.9, 13.48], [1.14, 2.18, 13.5], [3.56, 0.42, 13.5], [1.2, 4.77, 15.02], [3.5, 3.02, 15.02], [4.7, 1.3, 15.01], [4.7, 3.9, 16.57], [3.49, 0.42, 16.48], [1.2, 2.17, 16.49], [3.41, 3.03, 17.99], [1.29, 4.77, 17.99], [2.36, 1.3, 18.06], [3.24, 2.67, 31.08], [2.43, 3.97, 28.96], [3.22, 2.67, 26.76], [2.42, 3.97, 24.57], [3.23, 2.66, 22.38], [2.42, 3.98, 20.28], [3.24, 0.08, 31.08], [2.43, 1.37, 28.96], [3.22, 0.08, 26.76], [2.42, 1.38, 24.58], [3.21, 0.09, 22.4], [2.41, 1.36, 20.14], [0.89, 3.97, 31.08], [0.07, 0.08, 28.96], [0.87, 3.97, 26.76], [0.07, 0.08, 24.58], [0.86, 3.97, 22.39], [0.05, 0.09, 20.24], [0.89, 1.38, 31.08], [0.07, 2.67, 28.96], [0.87, 1.37, 26.76], [0.07, 2.67, 24.58], [0.88, 1.37, 22.38], [0.08, 2.68, 20.21]], "relaxed_positions_A": [[2.35, 3.9, 7.32], [1.37, 2.19, 7.61], [3.34, 0.4, 7.61], [1.19, 4.77, 8.95], [3.51, 3.01, 8.95], [4.7, 1.29, 8.95], [4.7, 3.89, 10.46], [3.5, 0.43, 10.47], [1.2, 2.17, 10.47], [3.57, 3.02, 11.99], [1.14, 4.77, 11.99], [2.35, 1.3, 12.01], [2.35, 3.9, 13.47], [1.16, 2.18, 13.51], [3.55, 0.42, 13.5], [1.2, 4.77, 15.03], [3.51, 3.03, 15.03], [4.71, 1.3, 15.02], [4.7, 3.9, 16.57], [3.52, 0.42, 16.5], [1.19, 2.19, 16.51], [3.43, 3.01, 18.02], [1.29, 4.78, 18.0], [2.37, 1.3, 18.06], [3.2, 2.67, 31.12], [2.39, 3.96, 29.0], [3.18, 2.66, 26.8], [2.42, 3.96, 24.57], [3.22, 2.65, 22.41], [2.4, 3.96, 20.31], [3.2, 0.07, 31.12], [2.39, 1.37, 29.0], [3.18, 0.07, 26.8], [2.41, 1.37, 24.59], [3.19, 0.07, 22.42], [2.39, 1.33, 20.17], [0.85, 3.96, 31.12], [0.03, 0.07, 29.0], [0.83, 3.96, 26.8], [0.06, 0.07, 24.59], [0.84, 3.95, 22.42], [0.05, 0.05, 20.28], [0.85, 1.37, 31.12], [0.03, 2.67, 29.0], [0.83, 1.37, 26.8], [0.06, 2.66, 24.6], [0.85, 1.36, 22.4], [0.06, 2.65, 20.24]], "largest_force_eV_per_A": 0.023}, "run_times": ["structure search with the learned potential PET-MAD and D3 (48 atoms): 107 s on 16 vCPUs (AMD EPYC).", "r²SCAN+rVV10 relaxation of a slab in our DFT code, 5 runs (24 to 48 atoms): 26 to 210 s each on 16 vCPUs (AMD EPYC, Intel Xeon).", "r²SCAN+rVV10 single point of a slab in our DFT code, 5 runs (24 to 48 atoms): 14 to 116 s each on 16 vCPUs (AMD EPYC, Intel Xeon)."]}